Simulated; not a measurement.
{"material": "amorphous SiO₂/largely crystalline HfO₂ with an oxide layer of 50% Be and 50% V", "family": "dipole layers between amorphous silica and largely crystalline hafnia", "design": {"dopant": "V", "codopant": "Be", "share": 50}, "added_cations_1e14_per_cm2": {"Be": 3.63, "V": 3.63}, "method": "Learned potentials made this structure. NEP89 quenched the two films, and PET-MAD relaxed them, and then, with every mass set to 25 u, melted the middle of the stack at 5000 K, held it at 3200 K for 4.5 ps, cooled it to 1400 K in 9 ps and then to 100 K, and relaxed it. r²SCAN at 500 eV (PAW, Γ point, dipole correction) then relaxed it for up to 12 steps, towards 0.12 eV/Å. Atoms tagged 0 stayed where the potentials put them, and those tagged 2 moved as one body. The undoped stacks' and crystalline oxides' values were calculated beforehand in the DFT code, with the same PAW files. A threshold shift is the vacuum step of a blank, which is the same stack with a layer of HfO₂, less this stack's.", "check_against_measurements": "This method missed its check: for six elements, differences between mean shifts were 0.32 V off, where 0.25 was allowed and predicting no change gives 0.44. That supports a large change's direction, and not its size. The other quantities are unchecked. No measured shift was compared for Be. No measured shift was compared for V.", "limits": "There is no silicon channel, gate metal or fixed charge, and the layer was put at the interface by hand. The potentials have no explicit long-range electrostatics. PET-MAD's energies favour large dipoles more than r²SCAN's do, so it probably exaggerates differences between layers. The slab's free faces can set its gap. The melt's height is fixed by an assumed volume for each oxide, which the added thickness mostly repeats.", "note": "This is one small glass. Its step scatters from glass to glass by 0.6 to 1.2 V, depending on the layer, so only the mean of many is a prediction. A state's shares are as the DFT code divides it among the atoms, and another division would give other shares.", "zero_of_the_shifts": "The blank only adds HfO₂ to HfO₂, which should shift nothing, yet its vacuum step lies 0.26 ± 0.05 V from that of the stack with no layer, for an unknown cause. So the zero of these shifts is unsure by about that much, and those from the blank were mostly more negative than the measured ones.", "threshold_shift_of_all_cells_V": {"mean": 0.004, "standard_error": 0.084, "cells": 123, "mean_from_the_stack_with_no_layer": 0.261}, "r2SCAN": {"vacuum_step_hafnia_less_silica_eV": -1.349, "slab_gap_eV": 2.375, "highest_filled_state_shares": {"Si": 0.0, "O": 0.95, "Hf": 0.04, "V": 0.0, "Be": 0.0}, "lowest_empty_state_shares": {"Si": 0.01, "O": 0.27, "Hf": 0.02, "V": 0.71, "Be": 0.0}, "threshold_shift_V": -0.672, "largest_force_left_eV_per_angstrom": 0.083, "dopants": {"Be": {"effective_coordination_number": 3.32, "oxygen_bond_angstrom": 1.582, "share_of_its_oxygens_on_Si": 0.08, "share_of_its_oxygens_on_Hf": 0.85}, "V": {"effective_coordination_number": 4.01, "oxygen_bond_angstrom": 1.737, "share_of_its_oxygens_on_Si": 0.2, "share_of_its_oxygens_on_Hf": 0.6}}, "Si_O_Si_bridges": 45, "oxygens_on_one_Si": 6, "O_O_bonds": 0}, "structure_from_the_learned_potentials": {"cell_angstrom": [10.5, 10.5, 29.0], "elements": "Si O O Si O O Si O O O O O O O O O O O Si Si O Si O O O O Si Si O O Si O O Si Si O Si O Si Si O O O O Si Si O O O O O O O Si Si O O O Si Si Si O O Si O O O Si O O O Si O Hf Hf O Hf O O O Hf O O Hf O O O O O O Hf Hf Hf O O O O Hf O Hf Hf O O Hf Hf O O Hf O Hf Hf O Hf O Hf O Hf O O O O O Hf O O Hf O O O Hf O O O O O O O O O O O Hf O Hf O O O O O O V O V Be Be V O V Be O O O O O Be O", "tags": "1101100101110010011011110110010001000101000001111001001000110110100010101112221221122122211212112222111212211222211211112211221211212112212211121111111111111111111111", "positions_angstrom": [[2.86, 9.759, 11.304], [3.139, 6.761, 9.868], [6.627, 9.704, 5.548], [9.35, 2.603, 12.008], [6.543, 4.889, 14.181], [6.718, 4.893, 7.742], [4.509, 2.993, 8.455], [5.904, 2.879, 9.266], [7.6, 8.615, 7.84], [9.894, 3.223, 10.611], [5.171, 6.354, 11.543], [7.047, 10.122, 10.174], [5.556, 5.339, 5.404], [1.045, 4.351, 6.065], [3.95, 9.937, 10.097], [8.348, 3.036, 8.405], [1.243, 9.675, 5.679], [7.167, 4.866, 10.28], [1.768, 6.285, 10.675], [0.204, 8.68, 6.455], [3.637, 8.623, 12.291], [7.413, 0.189, 11.671], [2.479, 2.856, 13.486], [1.384, 4.793, 10.385], [4.457, 6.346, 7.524], [5.793, 10.291, 15.079], [3.897, 6.959, 12.369], [7.862, 9.688, 6.625], [9.864, 2.401, 6.368], [8.713, 3.778, 12.942], [4.021, 10.445, 8.564], [7.293, 3.114, 5.957], [2.915, 6.08, 5.431], [0.893, 3.325, 10.016], [3.371, 5.82, 8.587], [4.822, 3.277, 6.875], [7.117, 3.914, 8.985], [0.12, 1.863, 12.724], [1.555, 5.878, 6.321], [6.739, 6.244, 11.044], [3.652, 4.265, 9.004], [3.831, 10.454, 5.444], [1.917, 5.953, 7.902], [3.85, 1.557, 8.654], [6.113, 4.17, 6.403], [1.758, 1.903, 12.438], [7.02, 7.486, 10.074], [6.194, 8.183, 13.919], [6.125, 0.211, 12.672], [1.891, 1.73, 6.297], [5.171, 9.845, 7.583], [1.446, 9.435, 10.532], [8.015, 0.734, 7.113], [0.844, 2.901, 6.802], [7.961, 5.117, 13.45], [9.223, 9.119, 5.947], [2.683, 10.059, 7.729], [0.941, 3.118, 8.415], [0.291, 8.66, 9.672], [7.725, 8.805, 9.48], [2.395, 0.167, 6.242], [2.385, 6.381, 12.164], [7.748, 6.229, 12.298], [8.362, 2.306, 6.934], [0.505, 7.14, 10.184], [4.749, 7.971, 5.525], [0.517, 7.113, 6.064], [4.431, 6.442, 5.91], [9.253, 8.982, 10.01], [0.293, 8.938, 8.062], [1.852, 2.322, 10.844], [5.069, 9.499, 5.984], [9.447, 7.501, 16.642], [6.279, 2.072, 19.47], [3.833, 0.34, 18.295], [3.556, 9.079, 21.776], [4.674, 7.33, 22.065], [6.039, 0.328, 23.537], [2.449, 9.054, 17.828], [3.555, 5.584, 21.776], [4.672, 0.329, 22.062], [4.406, 7.561, 16.235], [7.101, 6.257, 16.421], [7.337, 9.073, 23.166], [3.556, 2.082, 21.774], [10.114, 7.431, 19.865], [8.807, 5.576, 21.777], [6.083, 2.074, 21.579], [8.481, 0.323, 23.588], [2.368, 5.747, 17.774], [5.23, 5.738, 15.422], [2.089, 9.078, 23.17], [1.05, 5.598, 19.363], [3.232, 3.831, 23.589], [4.065, 4.177, 15.546], [7.372, 3.997, 19.248], [8.481, 3.822, 23.586], [4.671, 3.832, 22.062], [8.486, 7.325, 23.594], [7.334, 2.073, 23.163], [4.287, 8.881, 14.778], [8.043, 1.742, 18.376], [2.21, 0.242, 19.712], [2.086, 2.08, 23.165], [3.349, 3.789, 17.56], [0.79, 3.83, 23.538], [8.808, 9.073, 21.776], [1.004, 9.132, 19.42], [8.652, 4.136, 16.379], [9.925, 7.325, 22.068], [9.921, 3.825, 22.063], [0.837, 9.068, 21.585], [7.336, 5.574, 23.166], [7.34, 0.215, 20.035], [6.522, 8.947, 19.517], [3.238, 7.332, 23.596], [1.14, 2.035, 19.468], [7.475, 7.066, 19.292], [2.456, 1.811, 17.807], [4.886, 0.486, 19.983], [6.085, 9.071, 21.581], [6.044, 7.325, 23.539], [3.676, 7.345, 18.2], [2.128, 7.377, 19.657], [6.04, 3.828, 23.537], [2.086, 5.58, 23.168], [10.084, 0.308, 19.827], [0.833, 2.073, 21.581], [3.555, 10.387, 16.129], [9.053, 3.465, 18.234], [6.084, 5.575, 21.58], [9.662, 5.59, 18.208], [0.834, 5.574, 21.583], [10.209, 3.729, 19.935], [0.085, 2.266, 17.744], [3.232, 0.331, 23.587], [8.806, 2.072, 21.773], [2.082, 8.863, 14.842], [0.795, 7.324, 23.544], [0.79, 0.33, 23.538], [4.936, 2.109, 17.939], [6.042, 5.452, 19.469], [4.909, 7.233, 19.885], [9.922, 0.324, 22.063], [2.164, 3.832, 19.349], [8.163, 9.451, 18.126], [8.981, 5.884, 14.528], [4.909, 5.459, 17.744], [4.154, 6.749, 13.952], [0.214, 9.68, 17.322], [8.683, 5.835, 16.228], [1.153, 0.863, 15.614], [6.977, 9.659, 14.003], [8.974, 6.773, 19.058], [1.248, 2.13, 16.644], [9.133, 9.156, 16.754], [2.524, 0.429, 12.375], [1.847, 9.928, 16.102], [8.588, 0.446, 19.136], [4.942, 3.814, 19.986], [8.146, 1.622, 11.564], [8.423, 9.703, 15.329], [8.277, 9.715, 12.671], [1.886, 3.448, 16.12], [2.756, 3.481, 14.832], [5.076, 9.135, 18.195]]}, "structure_after_r2SCAN": {"cell_angstrom": [10.5, 10.5, 29.0], "elements": "Si O O Si O O Si O O O O O O O O O O O Si Si O Si O O O O Si Si O O Si O O Si Si O Si O Si Si O O O O Si Si O O O O O O O Si Si O O O Si Si Si O O Si O O O Si O O O Si O Hf Hf O Hf O O O Hf O O Hf O O O O O O Hf Hf Hf O O O O Hf O Hf Hf O O Hf Hf O O Hf O Hf Hf O Hf O Hf O Hf O O O O O Hf O O Hf O O O Hf O O O O O O O O O O O Hf O Hf O O O O O O V O V Be Be V O V Be O O O O O Be O", "tags": "1101100101110010011011110110010001000101000001111001001000110110100010101112221221122122211212112222111212211222211211112211221211212112212211121111111111111111111111", "positions_angstrom": [[2.886, 9.689, 11.28], [3.112, 6.743, 9.875], [6.627, 9.704, 5.548], [9.362, 2.5, 11.995], [6.517, 4.764, 14.094], [6.718, 4.893, 7.742], [4.509, 2.993, 8.455], [5.901, 2.886, 9.265], [7.6, 8.615, 7.84], [9.893, 3.125, 10.598], [5.195, 6.302, 11.48], [7.02, 10.075, 10.165], [5.556, 5.339, 5.404], [1.045, 4.351, 6.065], [3.971, 9.902, 10.083], [8.348, 3.036, 8.405], [1.243, 9.675, 5.679], [7.207, 4.837, 10.284], [1.733, 6.244, 10.67], [0.204, 8.68, 6.455], [3.656, 8.534, 12.251], [7.39, 0.098, 11.675], [2.506, 2.775, 13.419], [1.341, 4.754, 10.39], [4.457, 6.346, 7.524], [5.724, 10.144, 15.031], [3.904, 6.867, 12.306], [7.862, 9.688, 6.625], [9.864, 2.401, 6.368], [8.722, 3.683, 12.909], [4.021, 10.445, 8.564], [7.293, 3.114, 5.957], [2.915, 6.08, 5.431], [0.887, 3.276, 10.013], [3.371, 5.82, 8.587], [4.822, 3.277, 6.875], [7.117, 3.914, 8.985], [0.144, 1.763, 12.688], [1.555, 5.878, 6.321], [6.778, 6.212, 11.039], [3.652, 4.265, 9.004], [3.831, 10.454, 5.444], [1.917, 5.953, 7.902], [3.85, 1.557, 8.654], [6.113, 4.17, 6.403], [1.776, 1.818, 12.391], [7.082, 7.446, 10.07], [6.202, 8.03, 13.914], [6.103, 0.112, 12.67], [1.891, 1.73, 6.297], [5.171, 9.845, 7.583], [1.47, 9.387, 10.509], [8.015, 0.734, 7.113], [0.844, 2.901, 6.802], [7.952, 5.01, 13.407], [9.223, 9.119, 5.947], [2.683, 10.059, 7.729], [0.941, 3.118, 8.415], [0.293, 8.636, 9.664], [7.74, 8.786, 9.476], [2.395, 0.167, 6.242], [2.376, 6.311, 12.148], [7.779, 6.173, 12.296], [8.362, 2.306, 6.934], [0.478, 7.112, 10.185], [4.749, 7.971, 5.525], [0.517, 7.113, 6.064], [4.431, 6.442, 5.91], [9.265, 9.002, 10.006], [0.293, 8.938, 8.062], [1.866, 2.265, 10.807], [5.069, 9.499, 5.984], [9.359, 7.28, 16.583], [6.188, 1.805, 19.371], [3.741, 0.077, 18.215], [3.434, 8.803, 21.672], [4.551, 7.055, 21.961], [5.916, 0.052, 23.434], [2.37, 8.789, 17.735], [3.432, 5.308, 21.673], [4.549, 0.054, 21.959], [4.371, 7.346, 16.173], [7.041, 5.955, 16.421], [7.215, 8.797, 23.062], [3.434, 1.806, 21.671], [10.015, 7.154, 19.762], [8.684, 5.301, 21.673], [5.96, 1.798, 21.475], [8.359, 0.048, 23.484], [2.274, 5.49, 17.695], [5.191, 5.544, 15.362], [1.966, 8.802, 23.066], [0.956, 5.344, 19.265], [3.11, 3.556, 23.485], [4.017, 3.998, 15.492], [7.276, 3.716, 19.152], [8.359, 3.546, 23.483], [4.548, 3.557, 21.959], [8.364, 7.05, 23.49], [7.211, 1.797, 23.06], [4.27, 8.704, 14.743], [7.944, 1.456, 18.262], [2.102, -0.035, 19.638], [1.963, 1.804, 23.061], [3.287, 3.536, 17.506], [0.667, 3.554, 23.435], [8.685, 8.797, 21.672], [0.918, 8.869, 19.331], [8.631, 3.857, 16.255], [9.803, 7.049, 21.964], [9.799, 3.549, 21.96], [0.714, 8.793, 21.482], [7.214, 5.298, 23.062], [7.244, -0.04, 19.96], [6.441, 8.683, 19.436], [3.115, 7.056, 23.492], [1.037, 1.77, 19.377], [7.384, 6.797, 19.226], [2.369, 1.547, 17.75], [4.782, 0.233, 19.891], [5.962, 8.796, 21.478], [5.922, 7.05, 23.435], [3.593, 7.083, 18.114], [2.035, 7.117, 19.569], [5.917, 3.552, 23.433], [1.963, 5.305, 23.065], [9.972, 0.044, 19.728], [0.71, 1.798, 21.477], [3.499, 10.155, 16.074], [8.95, 3.168, 18.116], [5.961, 5.3, 21.477], [9.55, 5.333, 18.093], [0.712, 5.298, 21.479], [10.092, 3.453, 19.822], [0.004, 2.002, 17.639], [3.109, 0.056, 23.484], [8.683, 1.797, 21.669], [2.051, 8.626, 14.764], [0.672, 7.049, 23.44], [0.668, 0.054, 23.434], [4.859, 1.843, 17.839], [5.959, 5.183, 19.377], [4.809, 6.96, 19.793], [9.799, 0.048, 21.96], [2.06, 3.578, 19.263], [8.093, 9.192, 18.066], [8.961, 5.731, 14.518], [4.814, 5.228, 17.672], [4.173, 6.61, 13.878], [0.155, 9.459, 17.233], [8.639, 5.568, 16.206], [1.112, 0.625, 15.519], [6.955, 9.521, 13.99], [8.872, 6.514, 18.96], [1.191, 1.876, 16.569], [9.076, 8.932, 16.695], [2.545, 0.352, 12.347], [1.782, 9.684, 16.02], [8.485, 0.172, 19.046], [4.83, 3.551, 19.869], [8.163, 1.507, 11.588], [8.385, 9.546, 15.287], [8.223, 9.567, 12.638], [1.857, 3.188, 16.063], [2.734, 3.316, 14.795], [4.999, 8.881, 18.128]]}, "run_times": ["melt and quench of 2 cells with the learned potential PET-MAD, 64 runs (166 atoms): 1,975 to 5,824 s each on 4 vCPUs (AMD EPYC, Intel Xeon).", "r²SCAN relaxation, 127 runs (166 atoms): 112 to 1,187 s each on 16 vCPUs (AMD EPYC, Intel Xeon).", "HSE06 single point, 4 runs (166 atoms): 580 to 856 s each on 16 vCPUs (AMD EPYC, Intel Xeon)."]}